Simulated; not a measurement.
{"property": "adsorption energy", "adsorbate": "C4F8", "adsorbate_name": "octafluorocyclobutane", "adsorbate_formula": "C4F8", "surface": "Ru(0001), with a full layer of H in fcc hollows", "series": ["Adsorption of the fluorocarbons on Ru(0001), with a full layer of H in fcc hollows, changing the carbon frame", "Adsorption of C4F8 on Ru(0001), changing how the surface is ended"], "definition": "The energy of the slab with one adsorbate, less those of the relaxed clean slab and the free adsorbate, so that a negative one means binding. It has no zero-point, thermal or spin–orbit term.", "method": "Plane-wave PAW DFT, with a dipole correction and Gaussian smearing of 0.2 eV, extrapolated to none. r²SCAN+rVV10 relaxed the slabs at a cutoff of 570 eV with a shifted 2×2 mesh, and their energies are single points with a shifted 3×3 mesh. rev-vdW-DF2 and vdW-DF2 each relaxed the lowest structure and its references again, with no search of its own (so a looser form may be lower in it) and with the slab scaled to its own lattice, at 510 eV (570 for vdW-DF2). The free adsorbate is in a box, at Γ with 0.01 eV of smearing, relaxed from a conformer that the learned potential OrbMol chose. The DFT code's cutoffs are the middle of a smooth edge, and its single points have its search for lower electronic states. The slab's runs have no spin.", "slab": "The slab was cut from the bulk crystal, with 4 atomic layers. The lowest 2 are held at the bulk's places. Its cell has 64 Ru and 16 H, and one adsorbate on one side, which is 0.99 per nm².", "search": "The learned potential PET-MAD with D3 and another learned potential proposed poses from 240 starts and 48 further moves. DFT took a few steps in 10 trials, and went on to relax 4. The search was for the whole molecule, and didn't look for its reactions, whose products may lie much lower. Starts were put in contact, so a barrier may lie between the gas and a structure here.", "known_errors": "This sort of face wasn't checked against measurements. On others r²SCAN+rVV10 mostly bound small adsorbates too strongly, with mean errors of 23% for atoms, radicals and CO on bare metals, 31% for other molecules there and 41% on bare conducting compounds. Against the RPA on its own structures, on Cu, Ru, Mo and TiN, r²SCAN+rVV10 bound molecules more strongly by 0.42 eV on average (44%, in 38 cases), and atoms and radicals by 0.45 eV (12%, in 17). rev-vdW-DF2 did so by 21% and 13%. In 70 random cases, two searches that were at least as thorough as this one differed by over 0.05 eV in five (by up to 1.2 eV, or about 50%), and in a sixth only one of them found a minimum with the molecule whole. So a lower structure is missed in a few per cent or more. In 25 cases, 1.3 to 2 times the area moved the energy by 0.02 eV on average (1%), and 0.19 at most. On ten metallic faces two more held layers moved CO's and O's energies by 0.06 eV on average (2%), and by 0.13 at most.", "adsorption_energy_eV": {"r²SCAN+rVV10": -0.4, "rev-vdW-DF2": -0.28, "vdW-DF2": -0.33}, "agreement": "The 3 functionals agree on the sign. They span 0.12 eV, or 30% of r²SCAN+rVV10's value.", "in_r²SCAN+rVV10": {"geometry": {"about": "A bond here is a distance within 0.4 Å of the sum of two covalent radii, or 0.3 Å with H.", "binding": "No atom of it is within bonding distance of the surface, and it has no ordinary hydrogen bond.", "pair_that_comes_nearest_to_a_bond_ang": {"adsorbate F to surface Ru": 3.53}, "height_of_its_lowest_F_over_the_outermost_Ru_ang": 3.51, "largest_move_in_the_slab_but_for_H_ang": {"Ru": 0.0}, "shortest_distance_to_its_periodic_images_ang": 7.21}, "parts_of_the_energy_eV": {"straining_the_slab": 0.0, "straining_the_adsorbate": 0.01, "joining_the_two_in_those_shapes": -0.41}, "rVV10's_term_within_the_whole_eV": -0.34, "bader_charges_e": {"net_on_the_adsorbate's_atoms": -0.05}, "dipole_of_the_free_adsorbate_debye": 0.0, "work_function_clean_and_covered_eV": [5.08, 4.99], "d_band_centre_of_the_clean_site_from_the_fermi_level_eV": {"Ru": -1.82}, "structure": {"about": "In Å, from the slab's nearest atom, with z along the outward normal.", "cell_ang": [[10.788, 0.0, 0.0], [-5.394, 9.343, 0.0], [0.0, 0.0, 28.0]], "adsorbate": ["F 1.25 0.56 4.69", "C 1.04 -0.18 3.59", "F 1.25 0.57 2.50", "C -0.33 -0.95 3.59", "F -1.06 -0.75 4.68", "F -1.07 -0.74 2.49", "C 0.45 -2.32 3.58", "F 0.24 -3.06 2.49", "F 0.24 -3.06 4.68", "C 1.82 -1.55 3.59", "F 2.55 -1.75 4.68", "F 2.56 -1.75 2.49"], "nearest_atoms_of_the_slab": ["H 0.00 0.00 0.00", "H 1.35 -2.33 0.00", "H 2.70 0.00 0.01", "H 4.05 -2.33 0.01", "H -1.35 -2.33 0.01", "H 0.00 -4.67 0.01", "H 1.35 2.34 0.01", "H -2.70 0.00 0.01", "Ru 2.70 -1.55 -1.03", "Ru 1.35 0.78 -1.03", "Ru 0.00 -1.55 -1.03", "Ru 1.35 -3.89 -1.03", "H 2.70 -4.67 0.01", "Ru -1.35 0.78 -1.03"]}}, "as_the_other_functionals_relaxed_it": {"rev-vdW-DF2": {"lattice_longer_by_percent": 0.5, "distance_from_its_F_to_Ru_ang": 3.66}, "vdW-DF2": {"lattice_longer_by_percent": 3.6, "distance_from_its_F_to_Ru_ang": 3.65}}, "orbital_levels_from_the_vacuum_eV": {"about": "An empty level within 1.2 eV of the vacuum is left out.", "r²SCAN+rVV10": {"free_adsorbate": {"highest_filled": -8.22, "lowest_empty": -1.9}}}, "runs_below": "They are those on the slab with its adsorbate, and any that ran out of memory. The references' had like inputs, and are left out with their warnings. The first steps were stopped after six on purpose, which the DFT code can call a failure.", "run_times": ["relaxations with a learned potential, and not DFT (92 atoms): 25 s on one shared H100.", "search for poses with the learned potential PET-MAD-S 1.6.0 and D3 (92 atoms): 1,112 s on 16 vCPUs (AMD EPYC).", "r²SCAN+rVV10 first steps from several poses in the DFT code, 3 runs (92 atoms): 769 to 1,452 s each on 8 vCPUs (AMD EPYC, Intel Xeon).", "r²SCAN+rVV10 relaxation, 4 runs (92 atoms): 74 to 754 s each on 8 vCPUs (AMD EPYC, Intel Xeon).", "r²SCAN+rVV10 single point, 3 runs (92 atoms): 517 to 1,300 s each on 8 vCPUs (Intel Xeon).", "rev-vdW-DF2 relaxation (92 atoms): 517 s on 8 vCPUs (Intel Xeon).", "rev-vdW-DF2 single point (92 atoms): 111 s on 8 vCPUs (AMD EPYC).", "vdW-DF2 relaxation (92 atoms): 433 s on 8 vCPUs (Intel Xeon).", "vdW-DF2 single point (92 atoms): 163 s on 8 vCPUs (Intel Xeon)."]}